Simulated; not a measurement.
{"formula": "Ag2CuSb", "space_group": "P4/mmm", "property": "Bader charges", "method": {"name": "r²SCAN, with Bader's analysis of the density", "program": "our DFT code", "known_error": "In our tests on over 100 crystals, our DFT code's and VASP's mean charges of an element differed by 0.01 e in the median, and by about 0.3 e at most, in perchlorates, where our DFT code's match a calculation with all the electrons."}, "notes": ["A Bader charge is not an oxidation state: in a salt it's usually smaller, and in an alloy it also counts how the atoms share the space.", "Our own script averages the atoms' charges, and gives any maximum of the density on a bond between two like atoms of a non-metal or metalloid to those atoms.", "Electrons between the atoms, as in an electride, count as an atom's unless the density has a maximum there.", "The values leave out spin–orbit coupling."], "structure": {"cell": {"a": 4.056, "c": 4.322}, "sites": [["Ag", "2e", 0, 0.5, 0.5], ["Cu", "1a", 0, 0, 0], ["Sb", "1c", 0.5, 0.5, 0]], "relaxed_in": "r²SCAN", "starting_structure": "a calculated one from the Alexandria database"}, "values": {"mean_charges_e": {"Ag": -0.03, "Cu": 0.13, "Sb": -0.07}, "mean_basin_volumes_Å3": {"Ag": 17.4, "Cu": 13.9, "Sb": 22.3}}, "ground_state": {"method": "r²SCAN", "program": "our DFT code", "energy_above_hull_meV_per_atom": 131, "magnetic_order": "none"}, "run_times": {"this_property": ["Our DFT code, r²SCAN single point with Bader charges (4 atoms, 2,816 k-points): 49 s on 4 vCPUs (Intel Xeon)."]}}